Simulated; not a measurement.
{"formula": "Er2Ni3B6", "space_group": "Cmmm", "property": "magnetic ground state among collinear orders", "method": {"name": "r²SCAN", "program": "our DFT code", "known_error": "On metals of V to Ni other than oxides and halides in our tests, it told rightly whether a magnet has a net moment or is an antiferromagnet in 82 of 96, made strong magnets' net moments 14% too large on average, and gave moments to 13 of 22 that have no magnetic order. Its competing phases and elements may have used one too. Put on one zero, their energies agreed within 0.13 meV per atom in nine of ten, but about one magnetic run in fifty ended in another state."}, "notes": ["The moments are spins alone, and a site's is that within a sphere whose radius is about 0.4 of its atom's shortest bond.", "A label such as Ni1 counts that element's sites, in the structure's order.", "The polarisation is averaged over about 0.1 eV.", "Moments that are too large can reverse the polarisation's sign, as they do in iron.", "Er is calculated as trivalent, with its 4f electrons held in the core, so their moment and levels are left out. Its PAW file is pslibrary's, regenerated with an added f projector that was set by agreement with VASP.", "In our tests r²SCAN made most magnetic metals' net moments too large, a few by over half. A weak moment can be several times too large, and even a large one may not be real."], "caution": "Some of these results are doubtful; see the notes after them.", "structure": {"cell": {"a": 7.652, "b": 8.588, "c": 3.433}, "sites": [["Er", "4i", 0, 0.2246, 0], ["Ni", "2c", 0.5, 0, 0.5], ["Ni", "4g", 0.2735, 0, 0], ["B", "4h", 0.1128, 0, 0.5], ["B", "8q", 0.2339, 0.3504, 0.5]], "relaxed_in": "r²SCAN", "starting_structure": "a calculated one from the Materials Project"}, "values": {"magnetic_order_without_4f_moments": "ferromagnetic", "kind_of_order_is_decided_in_this_method": true, "net_moment_without_4f_moments_μB_per_formula_unit": 0.52, "magnetisation_without_4f_moments_T": 0.054, "site_moments_without_4f_moments_μB": {"Ni1": 0.28, "Ni2": 0.11}, "spin_polarisation_at_fermi_level_percent_without_4f_moments": 15, "list_of_orders": [{"order": "parallel spins", "energy_meV_per_magnetic_atom": 0}, {"order": "spins opposed in all of the Ni1–Ni1 pairs at 5.75 Å", "energy_meV_per_magnetic_atom": 2.9}, {"order": "spins opposed in half of the Ni1–Ni1 pairs at 5.75 Å", "energy_meV_per_magnetic_atom": 3.4}, {"order": "no moments", "energy_meV_per_magnetic_atom": 6.7}]}, "ground_state": {"method": "r²SCAN", "program": "our DFT code", "energy_above_hull_meV_per_atom": 0}, "notes_on_the_results": {"notes": ["By their coarse meshes of k-points, the list's energies can be several meV off.", "DFT often gives a metal weak moments, outside its 4f shells, that the real one lacks, so this one's may not be real.", "This is the lowest state found from eight collinear starts. The list's distances and energies, per magnetic atom, are from rougher runs with fewer k-points, on the structure relaxed from parallel spins. With the full k-points, and relaxed only where that promised a gain, the best other state lies 4.1 meV per magnetic atom higher. The atoms that count as magnetic here are 1/3 of the Ni."]}}